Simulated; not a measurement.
{"series": "O on As's site in different crystals, at a charge of +1, as a scatterer of heat", "what_changes": "the host, in order of its own conductivity", "about": "These values are gathered from the members' own records, and the series may have further members that aren't given here. A pair of members is compared in the methods that have both. The methods disagree on it if two put it in opposite orders, each by more than any stated margin, and it's otherwise too close to tell if one is within that margin. Signs are counted likewise. A percentage is null where the mean size is within the margin. Agreement between methods doesn't show that they're right.", "quantities": [{"quantity": "the thermal resistivity that 1e20 defects per cm³ add at 300 K, in m K/kW", "methods_and_checks": ["Each value is from VASP's force constants in that method, our T-matrix for one defect, and phono3py's Boltzmann equation, with our own sum over the three lowest branches. HSE06 and PBEsol take part of their force constants from r²SCAN, so the three aren't independent. Scattering by free carriers is left out, and for dopants that give them the measured added resistivity is typically four times r²SCAN's. For other impurities r²SCAN's is typically off by a factor of 1.6, either way. Both missed our pass mark of 1.5. Defects nearly always lower the conductivity, so the tally of signs says little here."], "members": [{"member": "InAs", "note": "It's rough in r²SCAN, for a reason that its own record gives.", "r²SCAN": 73.6, "HSE06": 56.6}, {"member": "GaAs", "r²SCAN": 21.9, "HSE06": 20.1, "PBEsol": 27.0}, {"member": "AlAs", "note": "In r²SCAN the guest has moved 0.6 Å off the site of the As that it replaces, so it isn't a plain substitution.", "r²SCAN": 20.6, "HSE06": 21.0, "PBEsol": 23.6}, {"member": "BAs", "note": "In r²SCAN the guest has moved 0.6 Å off the site of the As that it replaces, so it isn't a plain substitution.", "r²SCAN": 9.88, "HSE06": 9.63, "PBEsol": 10.5}], "agreement": {"all methods": {"on_each_member's_sign": {"agree": 4, "disagree": 0}, "on_each_pair's_order": {"agree": 5, "disagree": 1}}, "HSE06 against r²SCAN": {"on_each_member's_sign": {"agree": 4, "disagree": 0}, "on_each_pair's_order": {"agree": 5, "disagree": 1}, "mean_difference": -4.66, "mean_absolute_difference_as_percent_of_the_mean_size": 15.4, "mean_absolute_difference_in_changes_between_members_as_percent_of_their_mean_size": 27.9}, "PBEsol against r²SCAN": {"on_each_member's_sign": {"agree": 3, "disagree": 0}, "on_each_pair's_order": {"agree": 3, "disagree": 0}, "mean_difference": 2.91, "mean_absolute_difference_as_percent_of_the_mean_size": 16.6, "mean_absolute_difference_in_changes_between_members_as_percent_of_their_mean_size": 37.3}}}, {"quantity": "the fall in the conductivity, as a mean over directions, at 300 K with 1e20 defects per cm³, in per cent", "methods_and_checks": ["Each value is from VASP's force constants in that method, our T-matrix for one defect, and phono3py's Boltzmann equation, with our own sum over the three lowest branches. HSE06 and PBEsol take part of their force constants from r²SCAN, so the three aren't independent. Scattering by free carriers is left out, and for dopants that give them the measured added resistivity is typically four times r²SCAN's. For other impurities r²SCAN's is typically off by a factor of 1.6, either way. Both missed our pass mark of 1.5. Defects nearly always lower the conductivity, so the tally of signs says little here."], "members": [{"member": "InAs", "note": "It's rough in r²SCAN, for a reason that its own record gives.", "r²SCAN": 65.1, "HSE06": 61.7}, {"member": "GaAs", "r²SCAN": 48.6, "HSE06": 48.5, "PBEsol": 49.9}, {"member": "AlAs", "note": "In r²SCAN the guest has moved 0.6 Å off the site of the As that it replaces, so it isn't a plain substitution.", "r²SCAN": 67.3, "HSE06": 67.7, "PBEsol": 62.5}, {"member": "BAs", "note": "In r²SCAN the guest has moved 0.6 Å off the site of the As that it replaces, so it isn't a plain substitution.", "r²SCAN": 93.5, "HSE06": 94.0, "PBEsol": 92.9}], "agreement": {"margin": 1.0, "all methods": {"on_each_member's_sign": {"agree": 4, "disagree": 0}, "on_each_pair's_order": {"agree": 6, "disagree": 0}}, "HSE06 against r²SCAN": {"on_each_member's_sign": {"agree": 4, "disagree": 0}, "on_each_pair's_order": {"agree": 6, "disagree": 0}, "mean_difference": -0.65, "mean_absolute_difference_as_percent_of_the_mean_size": 1.6, "mean_absolute_difference_in_changes_between_members_as_percent_of_their_mean_size": 8.9}, "PBEsol against r²SCAN": {"on_each_member's_sign": {"agree": 3, "disagree": 0}, "on_each_pair's_order": {"agree": 3, "disagree": 0}, "mean_difference": -1.37, "mean_absolute_difference_as_percent_of_the_mean_size": 3.2, "mean_absolute_difference_in_changes_between_members_as_percent_of_their_mean_size": 13.6}}}, {"quantity": "the guest's mean stiffness against being moved alone, as a change in per cent from that of the atom that it replaces", "methods_and_checks": ["Each value is from VASP's force constants in that method, our T-matrix for one defect, and phono3py's Boltzmann equation, with our own sum over the three lowest branches. HSE06 and PBEsol take part of their force constants from r²SCAN, so the three aren't independent. Scattering by free carriers is left out, and for dopants that give them the measured added resistivity is typically four times r²SCAN's. For other impurities r²SCAN's is typically off by a factor of 1.6, either way. Both missed our pass mark of 1.5."], "members": [{"member": "InAs", "note": "It's rough in r²SCAN, for a reason that its own record gives.", "r²SCAN": -26.0, "HSE06": -25.0}, {"member": "GaAs", "r²SCAN": -32.0, "HSE06": -31.0, "PBEsol": -30.0}, {"member": "AlAs", "note": "In r²SCAN the guest has moved 0.6 Å off the site of the As that it replaces, so it isn't a plain substitution.", "r²SCAN": -20.0, "HSE06": -21.0, "PBEsol": -19.0}, {"member": "BAs", "note": "In r²SCAN the guest has moved 0.6 Å off the site of the As that it replaces, so it isn't a plain substitution.", "r²SCAN": -28.0, "HSE06": -27.0, "PBEsol": -27.0}], "agreement": {"margin": 2.0, "all methods": {"on_each_member's_sign": {"agree": 4, "disagree": 0}, "on_each_pair's_order": {"agree": 5, "disagree": 0, "too_close_to_tell": 1}}, "HSE06 against r²SCAN": {"on_each_member's_sign": {"agree": 4, "disagree": 0}, "on_each_pair's_order": {"agree": 5, "disagree": 0, "too_close_to_tell": 1}, "mean_difference": 0.5, "mean_absolute_difference_as_percent_of_the_mean_size": 3.8, "mean_absolute_difference_in_changes_between_members_as_percent_of_their_mean_size": 15.8}, "PBEsol against r²SCAN": {"on_each_member's_sign": {"agree": 3, "disagree": 0}, "on_each_pair's_order": {"agree": 3, "disagree": 0}, "mean_difference": 1.33, "mean_absolute_difference_as_percent_of_the_mean_size": 5.0, "mean_absolute_difference_in_changes_between_members_as_percent_of_their_mean_size": 8.3}}}]}